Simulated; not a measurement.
{"formula": "Bi2Te2Se", "space_group": "R-3m", "property": "quasiparticle band gap", "method": {"name": "G₀W₀ from r²SCAN, without phonons or spin–orbit coupling", "program": "dft", "known_error": "In our tests on nine simple compounds of Tl, Pb or Bi, G₀W₀ from r²SCAN was 0.7 eV too wide on average without spin–orbit coupling."}, "notes": ["Spin–orbit coupling on Bi and Te can narrow the gap by tenths of an eV or more where their p or d states form a band edge, above all a degenerate one.", "The DFT code gives the quasiparticle levels, and our own scripts extrapolate them in plane waves and k-points and interpolate them onto a denser mesh of k-points.", "The remaining notes are on the crystal's structure and ground state.", "The ground state's two gaps alone don't show whether spin–orbit coupling has inverted the bands."], "caution": "Some of these results are doubtful; see the notes after them.", "structure": {"cell": {"a": 4.302, "c": 30.935}, "sites": [["Bi", "6c", 0, 0, 0.3931], ["Te", "6c", 0, 0, 0.2168], ["Se", "3a", 0, 0, 0]], "relaxed_in": "r²SCAN+rVV10", "starting_structure": "a calculated one from the Materials Project"}, "values": {"band_gap_eV": 0.76, "gap_type": "direct", "valence_top_at": "Γ", "conduction_bottom_at": "Γ", "least_direct_gap_eV": 0.76, "numerical_error_eV": 0.05, "quasiparticle_weight_at_valence_top": 0.76, "quasiparticle_weight_at_conduction_bottom": 0.78, "gap_between_the_same_states_in_r²SCAN_eV": 0.56, "gap_between_the_same_states_with_bare_exchange_eV": 4.3, "band_gap_with_spin_orbit_eV": null}, "measured": ["Measured: band gap 0.3 eV.", "Measured: band gap 0.3 eV (n-type).", "Measured: band gap 0.3 eV (kawazulite, rhombohedral tetradymite-type, single crystal, 295 K, infrared reflectance with Kramers-Kronig analysis)."], "ground_state": {"method": "r²SCAN+rVV10", "program": "dft", "energy_above_hull_meV_per_atom": 0, "band_gap_eV": 0.54, "band_gap_with_spin_orbit_eV": 0.23, "magnetic_order": "none"}, "notes_on_the_results": {"notes": ["G₀W₀ starts from r²SCAN without rVV10, whose gap on this structure is 0.56 eV.", "On 100 k-points, with the screening and the empty bands cut off at 100 eV, G₀W₀'s gap is an unconverged 0.68 eV. Extrapolating the mesh, from 50 and 100 points, changes that by 0.00 eV. Extrapolating the basis, by runs with harder PAW files and cutoffs of up to 260 eV on a coarser mesh, and by a remainder that is fitted to higher cutoffs in small cells, changes it by +0.08 eV. The numerical error is about ±0.05 eV, mostly from the basis.", "The gap with spin–orbit coupling isn't given as a value. The coupling leaves r²SCAN with a least direct gap of 0.25 eV, too narrow to rule out an inversion of the bands. Adding its shifts all the same would leave 0.39 eV, which may be far out. If the bands are inverted, the shifts go to the wrong states, and that figure is too wide by about twice r²SCAN's inverted gap."]}, "run_times": {"this_property": ["G₀W₀@r²SCAN quasiparticle energies with their ground state, 5 runs (5 atoms): from 9 s (4 k-points, 414 bands, 100 eV screening cutoff) to 4.8 min (4 k-points, 1,621 bands, 260 eV screening cutoff) on 4 vCPUs (AMD EPYC), summing to 7.9 min.", "G₀W₀@r²SCAN quasiparticle energies with their ground state (5 atoms, 100 k-points, 414 bands, 100 eV screening cutoff): 4.3 min on 16 vCPUs (Intel Xeon).", "r²SCAN+rVV10 single point with band energies, 2 runs (5 atoms, 147 k-points): 7 s (bands at 16 k-points) and 7 s (bands at 2 k-points) on 4 vCPUs (AMD EPYC).", "r²SCAN single point, 2 runs (5 atoms): 3 s (64 k-points) and 6 s (338 k-points) on 4 vCPUs (AMD EPYC).", "r²SCAN single point with band energies, 4 runs (5 atoms): from 3 s (147 k-points, bands at 2 k-points) to 14 s (147 k-points, bands at 88 k-points) on 4 vCPUs, summing to 26 s.", "r²SCAN+SOC single point with band energies (5 atoms, 100 k-points, with a search for the band edges): 92 s on 16 vCPUs (Intel Xeon).", "r²SCAN+SOC single point with band energies (5 atoms, 100 k-points, bands at 7 k-points): 24 s on 4 vCPUs (AMD EPYC).", "Together these used 2.2 vCPU-hours."]}}